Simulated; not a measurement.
{"formula": "Pu(OH)2Br", "space_group": "P2_1/m", "property": "magnetic ground state among collinear orders", "method": {"name": "r²SCAN", "program": "dft", "known_error": "On compounds of Ce, Yb and the actinides in our tests, it told rightly whether a magnet has a net moment or is an antiferromagnet in 29 of 41, and gave moments to 30 of 43 that have no magnetic order."}, "notes": ["The moments are spins alone, and a site's is that within a sphere whose radius is about 0.4 of its atom's shortest bond.", "The values with spin–orbit coupling rest on a further run, with no atom moved and the spins started along c. All the others leave it out. A small change in an actinide's spin doesn't show that the coupling matters little.", "A partly filled 5f shell has several states in r²SCAN, and a calculation can end in one that is up to 0.1 eV per atom above the lowest, with another gap and another ranking of the magnetic orders.", "The moments on plutonium are the spins alone, without the orbital moment, which opposes the spin and is usually as large or larger. The real moments on plutonium, and their order, may be quite different, or they may vanish. With five 5f electrons plutonium's real moment is about 1 μB at most, and with six it is zero, so a larger spin here doesn't mean a larger real moment.", "r²SCAN puts the filled 5f levels of plutonium too high and the empty ones too low, so the real gap may be much wider than r²SCAN's, as it was by 1.5 to 2 eV in our tests of three dioxides.", "With spin–orbit coupling a gap in r²SCAN is usually too narrow, so it needn't be nearer the real one than the gap without."], "caution": "Some of these results are doubtful; see the notes after them.", "structure": {"cell": {"a": 6.271, "b": 3.944, "c": 7.104, "beta": 113.03}, "sites": [["Pu", "2e", 0.1873, 0.25, 0.3726], ["O", "2e", 0.072, 0.25, 0.6576], ["O", "2e", 0.6053, 0.25, 0.4306], ["H", "2e", 0.1957, 0.25, 0.7924], ["H", "2e", 0.6123, 0.25, 0.2969], ["Br", "2e", 0.7332, 0.25, 0.9435]], "relaxed_in": "r²SCAN", "starting_structure": "a calculated one, made by putting other elements into a structure from the Materials Project or the Crystallography Open Database and relaxing it with the learned potential PET-OMat"}, "values": {"magnetic_order": "antiferromagnetic", "kind_of_order_is_decided_in_this_method": false, "net_moment_μB_per_formula_unit": 0.0, "site_moments_μB": {"Pu": [4.48, -4.48]}, "with_spin_orbit": {"sizes_of_spin_moments_μB": {"Pu": 4.32}}, "without_it_on_the_same_k_points": {"sizes_of_spin_moments_μB": {"Pu": 4.48}}, "list_of_orders": [{"order": "the ground state's order (spins opposed in none of the Pu–Pu pairs at 3.94 Å, none at 4.00 Å, all at 4.12 Å and none at 5.26 Å)", "energy_meV_per_magnetic_atom": -0.6}, {"order": "parallel spins", "energy_meV_per_magnetic_atom": 0}, {"order": "spins opposed in none of the Pu–Pu pairs at 3.94 Å, all at 4.00 Å, all at 4.12 Å and none at 5.26 Å", "energy_meV_per_magnetic_atom": 0.3}, {"order": "spins opposed in none of the Pu–Pu pairs at 3.94 Å, none at 4.00 Å, all at 4.12 Å and all at 5.26 Å", "energy_meV_per_magnetic_atom": 0.3}, {"order": "spins opposed in all of the Pu–Pu pairs at 3.94 Å, half at 4.00 Å, half at 4.12 Å and half at 5.26 Å", "energy_meV_per_magnetic_atom": 1.2}]}, "ground_state": {"method": "r²SCAN", "program": "dft", "energy_above_hull_meV_per_atom": 0}, "notes_on_the_results": {"notes": ["By their coarse meshes of k-points, the list's energies can be several meV off.", "The magnetic order is undecided, since the lowest states are too close to rank with confidence. One of them has a net moment of 5.0 μB per formula unit, and the values are for another. Spins are parallel out to 4.00 Å, and opposed in all of the Pu–Pu pairs at 4.12 Å and in none at 5.26 Å. The spins form alternating (102) layers, 2.5 Å apart.", "This is the lowest state found from 12 collinear starts. The list's distances and energies, per Pu, are from rougher runs with fewer k-points, on the structure relaxed from parallel spins. With the full k-points, and relaxed only where that promised a gain, this state lies 0.5 meV per Pu below parallel spins. Relaxing this order promised next to no gain, so its structure is the one to which the parallel start relaxed. The gap depends on the order: in r²SCAN and on the same k-points, another state, with a net moment of 5.0 μB per formula unit, has a gap that is 0.12 eV narrower. In the rougher runs, an opposed order at +1.2 meV per Pu has a gap in r²SCAN that is 0.23 eV wider than parallel spins'. The list leaves out further states, from +1.1 up."]}}